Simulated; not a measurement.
{"formula": "Hf2TiNi2Pt2As4", "space_group": "Pm", "property": "electric field gradients and quadrupole couplings", "method": {"name": "r²SCAN", "program": "our DFT code", "known_error": "In our tests on 74 crystals, 83 quadrupole couplings of various elements lay typically 10% from the measured ones, and within 25% four times in five, though small ones can be far off."}, "notes": ["The gradients are for atoms at rest. Vzz is the tensor's principal value of largest size. A coupling is the size of eQVzz/h, for the isotope's tabulated quadrupole moment Q (Stone, IAEA, INDC(NDS)-0833, 2021). A site's number counts its element's sites in the structure's order.", "Spin–orbit coupling is left out, which can move the gradients at and beside Hf and Pt. In our tests it moved some heavy elements' by next to nothing, and Bi's in Bi₂Se₃ by over half."], "caution": "Some of these results are doubtful; see the notes after them.", "structure": {"cell": {"a": 6.411, "b": 3.828, "c": 7.388, "beta": 90.36}, "sites": [["Hf", "1a", 0, 0, 0], ["Hf", "1b", 0.0741, 0.5, 0.3773], ["Ti", "1a", 0.5151, 0, 0.8782], ["Ni", "1a", 0.9087, 0, 0.6368], ["Ni", "1b", 0.1473, 0.5, 0.7402], ["Pt", "1a", 0.3713, 0, 0.2704], ["Pt", "1b", 0.7134, 0.5, 0.124], ["As", "1a", 0.2918, 0, 0.597], ["As", "1a", 0.7632, 0, 0.3443], ["As", "1b", 0.2983, 0.5, 0.0353], ["As", "1b", 0.7721, 0.5, 0.7763]], "relaxed_in": "r²SCAN", "starting_structure": "a calculated one from the Open Quantum Materials Database"}, "values": {"sites": {"Hf1": {"Vzz_1e21_V_per_m2": -3.53, "asymmetry": 0.94, "isotope": "177Hf", "quadrupole_coupling_size_MHz": 287, "highest_NQR_line_MHz": 55.8}, "Hf2": {"Vzz_1e21_V_per_m2": 9.57, "asymmetry": 0.6, "isotope": "177Hf", "quadrupole_coupling_size_MHz": 780, "highest_NQR_line_MHz": 161}, "Ti": {"Vzz_1e21_V_per_m2": -1.69, "asymmetry": 0.74, "isotope": "49Ti", "quadrupole_coupling_size_MHz": 10.1, "highest_NQR_line_MHz": 2.04}, "Ni1": {"Vzz_1e21_V_per_m2": -1.76, "asymmetry": 0.53, "isotope": "61Ni", "quadrupole_coupling_size_MHz": 6.88, "highest_NQR_line_MHz": 3.6}, "Ni2": {"Vzz_1e21_V_per_m2": 2.71, "asymmetry": 0.2, "isotope": "61Ni", "quadrupole_coupling_size_MHz": 10.6, "highest_NQR_line_MHz": 5.33}, "Pt1": {"Vzz_1e21_V_per_m2": null}, "Pt2": {"Vzz_1e21_V_per_m2": null}, "As1": {"Vzz_1e21_V_per_m2": 12.6, "asymmetry": 0.46, "Vzz_axis": "at 54° to its shortest bond (to Ni)", "isotope": "75As", "quadrupole_coupling_size_MHz": 94.7, "highest_NQR_line_MHz": 49.0}, "As2": {"Vzz_1e21_V_per_m2": -2.34, "asymmetry": 0.16, "Vzz_axis": "towards a neighbouring Pt", "isotope": "75As", "quadrupole_coupling_size_MHz": 17.6, "highest_NQR_line_MHz": 8.83}, "As3": {"Vzz_1e21_V_per_m2": 8.48, "asymmetry": 0.67, "Vzz_axis": "towards a neighbouring Ni", "isotope": "75As", "quadrupole_coupling_size_MHz": 63.8, "highest_NQR_line_MHz": 34.2}, "As4": {"Vzz_1e21_V_per_m2": 15.2, "asymmetry": 0.1, "Vzz_axis": "towards a neighbouring Pt", "isotope": "75As", "quadrupole_coupling_size_MHz": 114, "highest_NQR_line_MHz": 57.1}}}, "ground_state": {"method": "r²SCAN", "program": "our DFT code", "energy_above_hull_meV_per_atom": 72, "magnetic_order": "none"}, "notes_on_the_results": {"notes": ["In 10²¹ V/m², Vzz comes out as +12.3 (asymmetry 0.23) at Pt1 and +11.2 (asymmetry 0.04) at Pt2. That isn't given as a value, since it's what is left of large parts that cancel, on which our codes have disagreed.", "By Löwdin's projections, As1's p orbital along the axis of Vzz holds 1.17 electrons, and the two across it 1.32 each on average; As3's p orbital along the axis of Vzz holds 1.27 electrons, and the two across it 1.31 each on average; As4's p orbital along the axis of Vzz holds 1.16 electrons, and the two across it 1.32 each on average. These counts move charge from anions to cations, so they compare only between sites with like neighbours, and to about 0.03 electron. In our tests an imbalance of under 0.2 electron followed the gradient poorly.", "The gradient at Ni1 and Ni2 is less sure than the known error says. In our repeats of gradients over 0.3 × 10²¹ V/m² that passed our other checks, our DFT code's and VASP's sizes differed by over a quarter at 17 of 48 sites of Ni and 12 of 44 of Ir, against 4% of all others.", "At Hf1, Hf2, Ti, Ni1 and Ni2, a coarser mesh of k-points may change the gradient by up to a quarter, or by 0.04 × 10²¹ V/m² where it is small.", "Where the asymmetry is near 1, Vzz's sign and axis say little."]}, "run_times": {"this_property": ["Our DFT code, r²SCAN single point with electric field gradients, 2 runs (11 atoms): 20 s (480 k-points) and 51 s (1,008 k-points) on 16 vCPUs (AMD EPYC).", "Our DFT code, r²SCAN single point (11 atoms, 480 k-points): 41 s on 16 vCPUs (AMD EPYC).", "Together these used 30 vCPU-minutes."]}}